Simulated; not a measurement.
{"title": "Oxidant's insertion, on hydroxylated α-Al₂O₃(0001), with 15.3 bridging OH per nm²: first AlMe₂Cl monomer binds at O–H and loses Me as CH₄; and in this step O₃ enters the grafted atom's bond to Me", "sort": "oxidant's insertion", "process": "Steps of this sort occur in a co-reactant's half-cycle of atomic layer deposition. These molecules and this surface are one of many combinations that were calculated for comparison, and need not be a working process.", "equation": "O–AlMeCl* + O₃ → O–AlCl(OOOMe)*", "notation": "A star marks what is bound to the surface. The atoms before a grafted atom count the surface's hydrogens that its ligands have taken, and it may be bonded to more. Me is methyl.", "surface": "hydroxylated α-Al₂O₃(0001), with 15.3 bridging OH per nm², carrying the product of O–H* + AlMe₂Cl → O–AlMeCl* + CH₄. Its Al atom is bonded to one O and two OH of the face's own", "molecules": ["AlMe₂Cl, chlorodimethylaluminium (DMAC)", "O₃, ozone"], "series": [{"series": "on several surfaces: first AlMe₂Cl monomer binds at X–H and loses Me as CH₄; and in this step O₃ enters the grafted atom's bond to Me", "what_changes": "the surface", "here": "hydroxylated α-Al₂O₃(0001), with 15.3 bridging OH per nm²"}, {"series": "on hydroxylated α-Al₂O₃(0001), with 15.3 bridging OH per nm²: first a precursor of Al binds at O–H and loses Me as CH₄; and in this step O₃ enters the grafted atom's bond to Me", "what_changes": "the rest of the precursor", "here": "AlMe₂Cl monomer"}], "method": {"slab": "The slab was cut from the bulk crystal, with 4 Al–O₃–Al layers, of which the lowest is held. Each outer Al was replaced by three H. Its back is bare and relaxed. The cell has r²SCAN+rVV10's own lattice constants. For this record DFT relaxed all but the 35 held atoms of the slab's 159 (Al₅₀CH₂₃O₈₄Cl), in a periodic cell of 12.58 by 12.58 Å at 120° (1.37 nm²) that is 25 Å high.", "dft": "Plane-wave PAW DFT in our DFT code, with a cutoff of 540 eV (around which the plane waves fade out), the Γ point alone, Gaussian smearing of 0.01 eV and a dipole correction. Each gas is one molecule in a box, at the same cutoff. Structures were converged on r²SCAN+rVV10's own forces, to 0.03 eV/Å unless a doubt says otherwise, by our optimiser, in which a learned potential only chooses the next point. Each energy is then a single point with a search for lower electronic states, magnetic ones included. The values in HSE06-D3(BJ), rev-vdW-DF2, RPBE and ωB97M-V are such single points on r²SCAN+rVV10's structures, and not those methods' own minima or saddles. RPBE has no dispersion term, so can put a state that dispersion binds, as it does a large adsorbed molecule, far too high.", "search": "Paths were searched with the potential PET-MAD (PET-MAD-S 1.6, learned from r²SCAN without spin), with D3(BJ) added. From 1 choice of reacting atoms it relaxed 262 poses with the bonds half made, tried to climb from 33 of them to saddles, and drove the bonds from 20 other starts, and found 4 paths, repeats included. A second learned potential made 156 further searches for saddles and relaxed 200 poses of the adsorbed gas. One of the lowest paths was then tried in DFT. Each saddle has a negative curvature in DFT, and was followed down on both sides. A lower path, or another reaction altogether, may exist. Any barrier between the gas and the path's start wasn't searched for in DFT.", "zero_point_terms": "They are harmonic, from the vibrations of 14 atoms at and around the reacting bonds, with all the others held. Each is for r²SCAN+rVV10's own states, and needn't suit a method whose value is between others."}, "known_errors": ["This sort of step hasn't been checked against measurements. Where 17 of our saddles' energies from the gas were set against experiments, mostly for small molecules on silicon and metals, r²SCAN+rVV10 was off by 0.38 eV on average (70% of their mean size), and too low in 16. On the same structures the error was 0.30 eV (55%) in rev-vdW-DF2, 0.28 eV (51%) in RPBE.", "In 97 random steps of this kind, searched with one potential, a second search with twice the tries found a path more than 0.1 eV lower, or one with no barrier, in 16, where barriers averaged 0.9 eV. Three slower ones hadn't ended, and neither search can find a mechanism that wasn't among its routes.", "On our structures, mostly of non-metals, VASP's single points repeated 133 of r²SCAN+rVV10's barriers to 0.008 eV on average (1% of their mean size), and 159 reaction energies to 0.012 eV (1%). A finer k-mesh moved such values by under 0.01 eV on average (under 1%), and by 0.17 eV at most.", "Energies are electronic ones, extrapolated to no smearing, with no zero-point, thermal or entropy terms and no spin–orbit coupling. They hold for this slab and coverage, and the slab's size wasn't varied for this case."], "doubts": ["Ozone is partly a diradical, which one determinant describes poorly, so its barriers are less sure than the others'.", "Some of these results are doubtful; see the notes after them."], "reacting_bonds": {"site_and_mechanism": "with an end oxygen going to each atom", "bonds_to_form": ["Al154–O160", "C155–O162"], "bonds_to_break": ["Al154–C155"]}, "outcome": "One saddle was found on the path.", "values": [{"quantity": "barrier, for a later part of the step", "definition": "The energy of the saddle less that of the path's start.", "eV": {"r²SCAN+rVV10": 0.11, "HSE06-D3(BJ)": 0.2, "rev-vdW-DF2": 0.0, "RPBE": 0.12, "ωB97M-V": 0.23}, "agreement": "The slab's 4 methods with dispersion span 0.23 eV, or 209% of r²SCAN+rVV10's value.", "zero_point_term_to_add_eV": {"r²SCAN+rVV10": 0.02}}, {"quantity": "saddle's energy from the gas, for a later part of the step", "definition": "The energy of the saddle less that of the reactants apart. It's negative where the saddle lies below the gas's level.", "eV": {"r²SCAN+rVV10": -1.64, "HSE06-D3(BJ)": -1.23, "rev-vdW-DF2": -1.25, "RPBE": -0.59, "ωB97M-V": -1.3}, "agreement": "The slab's 4 methods with dispersion agree on the sign, and span 0.41 eV, or 25% of r²SCAN+rVV10's value. RPBE, without dispersion, has the same sign as r²SCAN+rVV10.", "zero_point_term_to_add_eV": {"r²SCAN+rVV10": -0.01}}, {"quantity": "reverse barrier, for a part of the step", "definition": "The energy of the saddle less that of the path's end.", "eV": {"r²SCAN+rVV10": 2.0, "HSE06-D3(BJ)": 2.3, "rev-vdW-DF2": 2.06, "RPBE": 1.96, "ωB97M-V": 2.56}, "agreement": "The slab's 4 methods with dispersion span 0.56 eV, or 28% of r²SCAN+rVV10's value.", "zero_point_term_to_add_eV": {"r²SCAN+rVV10": -0.19}}, {"quantity": "reaction energy", "definition": "The energy of the path's end less that of the reactants apart. It's negative where the step releases energy. The product is the minimum in which this path ends, and may not be the lowest.", "eV": {"r²SCAN+rVV10": -3.64, "HSE06-D3(BJ)": -3.53, "rev-vdW-DF2": -3.31, "RPBE": -2.55, "ωB97M-V": -3.85}, "agreement": "The slab's 4 methods with dispersion agree on the sign, and span 0.54 eV, or 15% of r²SCAN+rVV10's value. RPBE, without dispersion, has the same sign as r²SCAN+rVV10.", "zero_point_term_to_add_eV": {"r²SCAN+rVV10": 0.18}}, {"quantity": "reaction energy to the lowest product found", "definition": "The same equation's energy, to the lowest product of a separate search over sites and conformers, which a learned potential proposed and DFT relaxed. No path to that product was calculated. This case's series take this value. Its route or site, before it relaxed: with an end oxygen going to each atom. In it Al154 is bonded to O128, O160, O116, O124 and Cl159; C155 is bonded to H158, H157, H156 and O162; O160 is bonded to O161 and Al154; O162 is bonded to C155 and O161.", "eV": {"r²SCAN+rVV10": -3.8, "HSE06-D3(BJ)": -3.68, "rev-vdW-DF2": -3.48, "RPBE": -2.79, "ωB97M-V": -3.96}, "agreement": "The slab's 4 methods with dispersion agree on the sign, and span 0.48 eV, or 13% of r²SCAN+rVV10's value. RPBE, without dispersion, has the same sign as r²SCAN+rVV10."}], "rate_constants": {"about": "log₁₀ of rates in s⁻¹ over one saddle at one site, by harmonic transition-state theory. Each takes its method's energies, and r²SCAN+rVV10's quantum vibrations of the atoms that the zero-point terms cover, with those under 50 cm⁻¹ raised to that. The spread is that of the methods with dispersion. It isn't the whole error, since tunnelling, other paths, anharmonic motion and the other atoms' entropy are left out. None is given where a barrier is too low for the theory, or from a molecule that the method binds by under 3kT. They haven't been checked against measurements, and aren't rates of growth or etching.", "tables": [{"of": "From the path's start over the saddle. The molecule can desorb instead, so this doesn't rank gases by how readily they react. That saddle is only a later part's, and an earlier one may lie higher.", "rates": [{"celsius": 100, "log10_per_second": {"r²SCAN+rVV10": 9.8, "HSE06-D3(BJ)": 8.7, "rev-vdW-DF2": null, "RPBE": 9.8, "ωB97M-V": 8.3}}, {"celsius": 200, "log10_per_second": {"r²SCAN+rVV10": 10.2, "HSE06-D3(BJ)": 9.3, "rev-vdW-DF2": null, "RPBE": 10.1, "ωB97M-V": 8.9}}, {"celsius": 300, "log10_per_second": {"r²SCAN+rVV10": 10.4, "HSE06-D3(BJ)": 9.6, "rev-vdW-DF2": null, "RPBE": 10.4, "ωB97M-V": 9.4}}, {"celsius": 400, "log10_per_second": {"r²SCAN+rVV10": 10.6, "HSE06-D3(BJ)": 9.9, "rev-vdW-DF2": null, "RPBE": 10.5, "ωB97M-V": 9.7}}]}, {"of": "Backwards from the path's end over the saddle. That saddle is only a later part's, and an earlier one may lie higher.", "rates": [{"celsius": 100, "log10_per_second": {"r²SCAN+rVV10": -11.1, "HSE06-D3(BJ)": -15.2, "rev-vdW-DF2": -12.0, "RPBE": -10.6, "ωB97M-V": -18.6}, "spread_in_decades": 7.5}, {"celsius": 200, "log10_per_second": {"r²SCAN+rVV10": -5.7, "HSE06-D3(BJ)": -8.9, "rev-vdW-DF2": -6.4, "RPBE": -5.4, "ωB97M-V": -11.7}, "spread_in_decades": 6.0}, {"celsius": 300, "log10_per_second": {"r²SCAN+rVV10": -2.2, "HSE06-D3(BJ)": -4.9, "rev-vdW-DF2": -2.8, "RPBE": -1.9, "ωB97M-V": -7.1}, "spread_in_decades": 4.9}, {"celsius": 400, "log10_per_second": {"r²SCAN+rVV10": 0.3, "HSE06-D3(BJ)": -2.0, "rev-vdW-DF2": -0.2, "RPBE": 0.6, "ωB97M-V": -3.9}, "spread_in_decades": 4.2}]}]}, "states": {"about": "All of these are r²SCAN+rVV10's, unless a key names another method. An atom's number is its place in the cell, and a bonded neighbour is any atom within about 1.3 times the sum of the covalent radii, which at a saddle can be a mere contact. Energies count from the surface before the step, with any arriving gas far away. An imaginary wavenumber is from DFT's curvature along a direction that the optimiser's model gave, so its size is a lower limit. Stiff vibrations are the harmonic ones above 1300 cm⁻¹, of the atoms around the reacting bonds alone. Atoms' moments are Hirshfeld's. A slab's gap and edges are those of the whole thin slab at its k-points, surface states and underside included, so they aren't the material's own. Where a molecule has no bound empty level, its LUMO is a state of its box. The dipole is the whole cell's, and is positive where its positive end is on top.", "in_order": [{"state": "the surface before the step", "is": "a minimum", "lengths_Å": {"Al154–C155": 2.0}, "stiff_vibrations_per_cm": [1456, 1463, 2965, 3034, 3068, 3603, 3752], "bonded_neighbours_Å": {"Al154": "O128 1.74, O116 1.92, O124 2.05, C155 2.00, Cl159 2.38", "C155": "H156 1.09, H158 1.10, H157 1.10, Al154 2.00"}, "bader_charges_e": {"Al154": 2.52, "C155": -0.69}, "gap_eV": {"r²SCAN+rVV10": 4.98, "HSE06-D3(BJ)": 5.6}, "band_edges_from_the_vacuum_eV": {"r²SCAN+rVV10": {"highest_filled": -6.27, "lowest_empty": -1.29}, "HSE06-D3(BJ)": {"highest_filled": -6.87, "lowest_empty": -1.27}}, "dipole_e_Å": -0.03}, {"state": "the arriving gas", "is": "a molecule of O₃", "bonded_neighbours_Å": {"O160": "O161 1.27", "O162": "O161 1.27"}, "bader_charges_e": {"O160": -0.1, "O162": -0.1}, "moments_muB": {"molecule": 0.0, "O160": 0.34, "O162": -0.34}, "homo_lumo_gap_eV": {"r²SCAN+rVV10": 2.37, "HSE06-D3(BJ)": 4.42}}, {"state": "the path's start", "is": "a minimum", "energy_eV": -1.76, "lengths_Å": {"Al154–O160": 1.96, "C155–O162": 3.34, "Al154–C155": 4.49}, "stiff_vibrations_per_cm": [1391, 1405, 3082, 3264, 3271, 3623, 3736], "bonded_neighbours_Å": {"Al154": "O128 1.75, O116 1.91, O160 1.96, O124 1.98, O162 2.08, Cl159 2.32", "C155": "H157 1.08, H156 1.08, H158 1.08", "O160": "O161 1.36, Al154 1.96", "O162": "O161 1.34, Al154 2.08"}, "bader_charges_e": {"Al154": 2.58, "C155": -0.13, "O160": -0.56, "O162": -0.46, "sum over the atoms from the gas": -0.92}, "moments_muB": {"cell": 0.0, "C155": -0.75, "O161": 0.39, "O162": 0.32, "O160": 0.23}, "gap_eV": {"r²SCAN+rVV10": 1.7, "HSE06-D3(BJ)": 2.77}, "dipole_e_Å": -0.04, "other_bonds_since_the_reactants": "Al154–O162 formed"}, {"state": "the saddle", "is": "a saddle", "energy_eV": -1.64, "lengths_Å": {"Al154–O160": 1.92, "C155–O162": 2.43, "Al154–C155": 3.76}, "angles_deg": {"C155–Al154–O160": 95, "Al154–C155–O162": 32}, "imaginary_wavenumber_per_cm": 119, "stiff_vibrations_per_cm": [1409, 1414, 3098, 3282, 3294, 3630, 3714], "bonded_neighbours_Å": {"Al154": "O128 1.75, O116 1.91, O160 1.92, O124 1.98, O162 2.15, Cl159 2.33", "C155": "H156 1.08, H158 1.08, H157 1.08", "O160": "O161 1.38, Al154 1.92", "O162": "O161 1.35, Al154 2.15"}, "bader_charges_e": {"Al154": 2.58, "C155": -0.06, "O160": -0.61, "O162": -0.46, "sum over the atoms from the gas": -1.02}, "moments_muB": {"cell": 0.0, "C155": 0.65, "O161": -0.32, "O162": -0.27, "O160": -0.16}, "gap_eV": {"r²SCAN+rVV10": 1.31, "HSE06-D3(BJ)": 2.06}, "dipole_e_Å": -0.02}, {"state": "the path's end", "is": "a minimum", "energy_eV": -3.64, "lengths_Å": {"Al154–O160": 1.85, "C155–O162": 1.42, "Al154–C155": 3.46}, "stiff_vibrations_per_cm": [1429, 1458, 1497, 3015, 3100, 3122, 3605, 3708], "bonded_neighbours_Å": {"Al154": "O128 1.74, O160 1.85, O116 1.93, O124 1.98, O162 2.37, Cl159 2.32", "C155": "H158 1.09, H156 1.09, H157 1.09, O162 1.42", "O160": "O161 1.40, Al154 1.85", "O162": "C155 1.42, O161 1.51, Al154 2.37"}, "bader_charges_e": {"Al154": 2.58, "C155": 0.51, "O160": -0.72, "O162": -0.71, "sum over the atoms from the gas": -1.5}, "gap_eV": {"r²SCAN+rVV10": 3.38, "HSE06-D3(BJ)": 5.13}, "dipole_e_Å": 0.13, "other_bonds_since_the_reactants": "Al154–O162 formed"}]}, "structures": {"about": "Positions in Å of the reacting groups and the atoms that hold them, with the vacuum along +z. The slab is periodic in its plane, so two bonded atoms may be printed a cell apart. The minima and saddles are r²SCAN+rVV10's.", "the path's start": "O116 6.01 5.21 12.77; O124 4.19 7.29 12.67; O128 3.23 4.69 12.60; Al154 4.34 5.56 13.62; C155 8.31 6.38 15.57; H156 9.34 6.52 15.85; H157 7.72 7.21 15.19; H158 7.81 5.45 15.80; Cl159 4.93 3.96 15.21; O160 2.99 6.21 14.88; O161 3.83 6.99 15.62; O162 5.05 6.90 15.06", "the saddle": "O116 6.01 5.21 12.77; O124 4.19 7.29 12.65; O128 3.23 4.69 12.59; Al154 4.33 5.57 13.63; C155 7.26 6.44 15.82; H156 7.16 6.95 16.76; H157 7.45 7.02 14.92; H158 7.22 5.36 15.79; Cl159 4.91 3.95 15.20; O160 3.01 6.18 14.88; O161 3.81 7.05 15.59; O162 5.04 7.04 15.03", "the path's end": "O116 6.00 5.22 12.75; O124 4.21 7.30 12.65; O128 3.22 4.67 12.59; Al154 4.30 5.56 13.61; C155 5.98 7.22 16.15; H156 5.79 8.03 16.86; H157 6.93 7.40 15.64; H158 5.98 6.25 16.64; Cl159 5.09 4.09 15.22; O160 3.02 6.21 14.79; O161 3.67 6.99 15.75; O162 5.01 7.26 15.11"}, "notes_on_the_results": {"doubts": ["At the path's start Al154–C155 parted already. No saddle was located for that, and one may lie higher.", "One of the potential's lowest adsorbed complexes reacted as DFT relaxed it, by this step or another, so there may be a way with no barrier, or a deeper well before the saddle.", "The program warned of the electronic state or energy of the path's start (changed order)."]}, "run_times": ["search for the lowest product with the learned potential PET-MAD and D3(BJ), 2 runs (162 to 164 atoms): 298 to 883 s each on 16 vCPUs (AMD EPYC, Intel Xeon).", "first guesses at the step's saddles with the learned potential PET-MAD and D3(BJ), 2 runs (162 to 164 atoms): 379 to 681 s each on 16 vCPUs (AMD EPYC, Intel Xeon).", "relaxations with a learned potential, and not DFT, 3 runs (159 to 162 atoms): 16 to 46 s each on one shared H100.", "checks of the proposed structures with the learned potential PET-MAD and D3(BJ), 3 runs (162 to 164 atoms): 22 to 328 s each on 8 vCPUs (AMD EPYC, Intel Xeon).", "r²SCAN+rVV10 relaxation in our DFT code, with the learned potential PET-MAD choosing the steps, 15 runs (154 to 162 atoms): 34 to 5,783 s each on 16 vCPUs (AMD EPYC, Intel Xeon).", "r²SCAN+rVV10 single point in our DFT code, with a search for lower electronic states, 17 runs (154 to 162 atoms): 45 to 519 s each on 16 vCPUs (AMD EPYC, AMD EPYC 9755, Intel Xeon, Intel Xeon 6975P-C).", "r²SCAN+rVV10 relaxation of a molecule in our DFT code, with the learned potential PET-MAD choosing the steps, 3 runs (3 to 10 atoms): 18 to 55 s each on 8 vCPUs (AMD EPYC).", "r²SCAN+rVV10 single point of a molecule in our DFT code, with a search for lower electronic states, 3 runs (3 to 10 atoms): 26 to 55 s each on 8 vCPUs (AMD EPYC).", "search for the step's paths with the learned potential PET-MAD and D3(BJ) (162 atoms): 6,500 s on 16 vCPUs (Intel Xeon).", "searches for saddles and their ends with a learned potential, and not DFT, 3 runs (162 atoms): 54 to 569 s each on one shared H100.", "turning groups about their bonds, with no energies: 4 s on 4 vCPUs (AMD EPYC).", "r²SCAN+rVV10 search for saddles and their ends in our DFT code, with the learned potential PET-MAD choosing the steps, 3 runs (162 atoms): 8,254 to 19,788 s each on 16 vCPUs (AMD EPYC, Intel Xeon).", "rev-vdW-DF2 single point in our DFT code, with a search for lower electronic states, 2 runs (159 to 162 atoms): 79 to 80 s each on 16 vCPUs (AMD EPYC 9755, Intel Xeon).", "RPBE single point in our DFT code, with a search for lower electronic states, 2 runs (159 to 162 atoms): 30 to 54 s each on 16 vCPUs (AMD EPYC, Intel Xeon 6975P-C).", "HSE06-D3(BJ) single point in our DFT code, with a search for lower electronic states, 2 runs (159 to 162 atoms): 19 to 21 s each on one H100.", "ωB97M-V single point in our DFT code, with a search for lower electronic states, 2 runs (159 to 162 atoms): 25 to 33 s each on one H100.", "rev-vdW-DF2 single point of a molecule in our DFT code, with a search for lower electronic states (3 atoms): 19 s on 8 vCPUs (AMD EPYC).", "RPBE single point of a molecule in our DFT code, with a search for lower electronic states (3 atoms): 10 s on 8 vCPUs (AMD EPYC).", "HSE06-D3(BJ) single point of a molecule in our DFT code, with a search for lower electronic states (3 atoms): 12 s on 8 vCPUs (AMD EPYC).", "ωB97M-V single point of a molecule in our DFT code, with a search for lower electronic states (3 atoms): 31 s on 8 vCPUs (AMD EPYC).", "rev-vdW-DF2 single points on 3 structures in our DFT code, with a search for lower electronic states (162 atoms): 701 s on 16 vCPUs (Intel Xeon).", "RPBE single points on 3 structures in our DFT code, with a search for lower electronic states (162 atoms): 317 s on 16 vCPUs (Intel Xeon 6975P-C).", "HSE06-D3(BJ) single points on 3 structures in our DFT code, with a search for lower electronic states (162 atoms): 43 s on one H100.", "ωB97M-V single points on 3 structures in our DFT code, with a search for lower electronic states (162 atoms): 83 s on one H100.", "r²SCAN+rVV10 force constants by finite differences in our DFT code, 4 runs (159 to 162 atoms): 1,532 to 8,195 s each on 16 vCPUs (Intel Xeon).", "r²SCAN+rVV10 force constants by finite differences in our DFT code (3 atoms): 103 s on 8 vCPUs (AMD EPYC)."]}